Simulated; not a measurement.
{"formula": "Ba12Pd5Au", "space_group": "C2/m", "property": "electric field gradients and quadrupole couplings", "method": {"name": "r²SCAN+rVV10", "program": "our DFT code", "known_error": "These runs use's own PAW data, which differ from the ground state's."}, "notes": ["The gradients are for atoms at rest. Vzz is the tensor's principal value of largest size. A coupling is the size of eQVzz/h, for the isotope's tabulated quadrupole moment Q (Stone, IAEA, INDC(NDS)-0833, 2021). A site's number counts its element's sites in the structure's order.", "Spin–orbit coupling is left out, which can move the gradients at and beside Au. In our tests it moved some heavy elements' by next to nothing, and Bi's in Bi₂Se₃ by over half."], "caution": "Some of these results are doubtful; see the notes after them.", "values": {"sites": {"Ba1": {"Vzz_1e21_V_per_m2": 0.64, "asymmetry": 0.21, "isotope": "137Ba", "quadrupole_coupling_size_MHz": 3.64, "highest_NQR_line_MHz": 1.83}, "Ba2": {"Vzz_1e21_V_per_m2": null}, "Ba3": {"Vzz_1e21_V_per_m2": null}, "Ba4": {"Vzz_1e21_V_per_m2": 0.64, "asymmetry": 0.17, "isotope": "137Ba", "quadrupole_coupling_size_MHz": 3.65, "highest_NQR_line_MHz": 1.83}, "Pd1": {"Vzz_1e21_V_per_m2": -1.13, "asymmetry": 0.49, "isotope": "105Pd", "quadrupole_coupling_size_MHz": 18.0, "highest_NQR_line_MHz": 5.17}, "Pd2": {"Vzz_1e21_V_per_m2": -1.05, "asymmetry": 0.2, "isotope": "105Pd", "quadrupole_coupling_size_MHz": 16.8, "highest_NQR_line_MHz": 5.0}, "Pd3": {"Vzz_1e21_V_per_m2": null}, "Au": {"Vzz_1e21_V_per_m2": -2.58, "asymmetry": 0.02, "Vzz_axis": "at 56° to its shortest bond (to Ba)", "isotope": "197Au", "quadrupole_coupling_size_MHz": 34.1, "highest_NQR_line_MHz": 17.1}}}, "structure": {"cell": {"a": 7.943, "b": 13.759, "c": 15.242, "beta": 79.96}, "sites": [["Ba", "4i", 0.1964, 0, 0.3837], ["Ba", "4i", 0.3723, 0, 0.8845], ["Ba", "8j", 0.1286, 0.1666, 0.1134], ["Ba", "8j", 0.2102, 0.3288, 0.3836], ["Pd", "2a", 0, 0, 0], ["Pd", "4g", 0, 0.3341, 0], ["Pd", "4h", 0, 0.1667, 0.5], ["Au", "2d", 0, 0.5, 0.5]], "relaxed_in": "r²SCAN+rVV10", "starting_structure": "a calculated one from the Alexandria database"}, "ground_state": {"method": "r²SCAN+rVV10", "program": "our DFT code", "energy_above_hull_meV_per_atom": 5, "magnetic_order": "none", "kind_of_order_is_decided_in_this_method": false}, "notes_on_the_results": {"notes": ["In 10²¹ V/m², Vzz comes out as −0.23 (asymmetry 0.30) at Ba2, +0.26 (asymmetry 0.48) at Ba3 and +0.11 (asymmetry 0.01) at Pd3. That isn't given as a value, since it changes much with the k-points.", "At Au, a coarser mesh of k-points changes the gradient by 10%.", "By Löwdin's projections in our DFT code, Au's d orbitals hold 9.68 electrons, and dxy + dx²−y² − (dxz + dyz)/2 − dz² is 0.00, with z along the axis of Vzz. These counts move charge from anions to cations, so they compare only between sites with like neighbours, and to about 0.03 electron. A positive imbalance makes Vzz more positive, but uneven p orbitals, which aren't counted, often outweigh it.", "The gradient at Pd1 and Pd2 is what is left of large parts that cancel. In our repeats of gradients over 0.3 × 10²¹ V/m² that passed our other checks, our DFT code's and VASP's sizes differed by over a quarter at 3 of 36 sites of Pd.", "The gradient at Au is less sure than the known error says. Those of linear gold(I) were 11 to 38% too small, and those of square-planar gold(III) up to 1.9 mm/s off, most of all where the measured one is near zero.", "At Ba1, Ba4, Pd1 and Pd2, a coarser mesh of k-points may change the gradient by up to a quarter, or by 0.04 × 10²¹ V/m² where it is small."]}, "run_times": {"this_property": ["Our DFT code, r²SCAN+rVV10 single point with electric field gradients (18 atoms, 256 k-points): 94 s on 16 vCPUs (Intel Xeon).", "Our DFT code, r²SCAN+rVV10 single point with electric field gradients on a coarser k-mesh as a check (18 atoms, 120 k-points): 4.2 min on 4 vCPUs (Intel Xeon).", "Our DFT code, r²SCAN+rVV10 single point (18 atoms, 120 k-points): 64 s on 16 vCPUs (AMD EPYC).", "Together these used 59 vCPU-minutes."]}}